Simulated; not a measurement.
{"formula": "PtAu2Sn6", "space_group": "P-31m", "property": "plasma frequency and Fermi velocity", "method": {"name": "r²SCAN", "program": "The DFT code and BoltzTraP2 26.3.1", "known_error": "In our tests on 28 metals, its plasma frequencies missed the measured ones by 13% in the median and were mostly too high, most of all in the magnets Fe and FeSn, at 1.7 and 2.6 times the measured."}, "notes": ["BoltzTraP2 interpolated the bands from 850 irreducible k-points. The sums over the Fermi surface are at 300 K, without spin–orbit coupling. The plasma frequency is Drude's, unscreened. All electrons are taken to have one mean free path λ, which isn't calculated. Correlations that make electrons heavier are left out.", "The remaining notes are on the crystal's structure and ground state.", "r²SCAN puts grey tin, the reference for Sn, about 0.1 eV per atom too far below white tin, the metal (against the real difference in Mehl et al., arXiv:2010.07168). So a metal's formation energy can be about 0.1 eV too high for each Sn atom, as our fit to measured intermetallics also finds, with a wide scatter. That changes its energy above the hull only where elemental Sn is a competing phase."], "structure": {"cell": {"a": 6.92, "c": 5.477}, "sites": [["Pt", "1a", 0, 0, 0], ["Au", "2d", "1/3", "2/3", 0.5], ["Sn", "6k", 0.3526, 0, 0.2082]], "relaxed_in": "r²SCAN", "starting_structure": "a calculated one from the Alexandria database"}, "values": {"plasma_frequency_eV": 5.17, "rms_fermi_velocity_1e5_m_per_s": 8.32, "resistivity_times_mean_free_path_1e-16_ohm_m2": 15.9, "lowest_plasma_frequency_eV": 5.11, "highest_plasma_frequency_eV": 5.21, "resistivity_times_mean_free_path_along_best_axis_1e-16_ohm_m2": 15.3, "resistivity_times_mean_free_path_along_worst_axis_1e-16_ohm_m2": 16.2}, "ground_state": {"method": "r²SCAN", "program": "dft", "energy_above_hull_meV_per_atom": 56, "magnetic_order": "none"}, "notes_on_the_results": {"notes": ["The plasma frequency is 5.21 eV in the ab plane and 5.11 along c, with a root mean square of 5.17. On their own k-mesh, these sums have 0.37 states per eV and atom at the Fermi level.", "The resistivity times λ is 16.2 × 10⁻¹⁶ Ω m² in the ab plane and 15.3 along c, with a harmonic mean of 15.9."]}, "run_times": {"this_property": ["r²SCAN single point with band energies (9 atoms, 252 k-points, bands at 56 k-points): 23 s on 4 vCPUs (AMD EPYC).", "r²SCAN single point with band energies, 6 runs (9 atoms, 252 k-points): from 14 s (bands at 138 k-points) to 31 s (bands at 320 k-points) on 16 vCPUs (AMD EPYC), summing to 2.1 min.", "BoltzTraP2, band interpolation and Boltzmann transport, 4 runs (9 atoms, 7 bands): from 9 s (56 irreducible k-points) to 15 s (850 irreducible k-points) on 4 vCPUs (AMD EPYC), summing to 45 s.", "Together these used 38 vCPU-minutes."]}}